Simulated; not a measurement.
{"formula": "Sr2ZnSi2O7", "space_group": "P-42_1m", "property": "point defect", "of": {"defect": "O vacancy", "site": ["O", "4e", 0.3603, 0.8603, 0.7432]}, "method": {"name": "DD-RSH-CAM supercell at one k-point, with the atoms held where r²SCAN left them after a search in PBEsol, and corrected for its size", "program": "VASP 6.6.1, with our DFT code for the band gap and the permittivities, and pydefect 0.10.1 for the correction", "known_error": "Seven anion vacancies' levels were 0.2 eV from measured ones on average."}, "notes": ["Only the nearest neighbours are listed, so longer bonds may be left out.", "In our tests on nine oxides of Zn, Cd or main-group metals, DD-RSH-CAM's gap was always wider than the measured one, by 0.7 eV on average. So this gap may be too wide, and levels may lie nearer one edge or both than is given.", "The remaining notes are on the crystal's structure and ground state.", "The gap in r²SCAN is typically 20 to 30% too narrow, by our tests."], "caution": "Some of these results are doubtful; see the notes after them.", "values": {"host_band_gap_eV": 8.18, "stable_charges": [2, 0], "further_charges_may_be_stable": true, "transition_levels": [{"charges": "+2/0", "above_valence_band_eV": 4.68, "below_conduction_band_eV": 3.49}]}, "structure": {"cell": {"a": 8.002, "c": 5.169}, "sites": [["Sr", "4e", 0.1655, 0.6655, 0.4931], ["Zn", "2a", 0, 0, 0], ["Si", "4e", 0.3613, 0.8613, 0.0529], ["O", "2c", 0, 0.5, 0.8393], ["O", "4e", 0.3603, 0.8603, 0.7432], ["O", "8f", 0.0799, 0.1903, 0.8012]], "relaxed_in": "r²SCAN", "starting_structure": "a calculated one from the Materials Project"}, "ground_state": {"method": "r²SCAN", "program": "our DFT code", "energy_above_hull_meV_per_atom": 0, "magnetic_order": "none"}, "notes_on_the_results": {"notes": ["Charges from +2 to 0 were calculated, in a supercell of 48 atoms whose images lie 9.5 Å apart. There, at one mean-value k-point, away from Γ, VASP relaxed eight defect structures with PBEsol, and then, with r²SCAN, the best at each charge that the defect held. A relaxation stops, often at its first step in the second functional, once it is predicted to gain under 4 meV more in the first or 8 meV in the second, and that gain is counted. One that runs out of steps may have up to 50 meV left. The size correction (after Kumagai and Oba) uses a static permittivity of 6.9 to 8.8 by axis. Of two sites it is on the one that is lowest at a charge of +2, by 2.14 eV in PBEsol. Its other charges were started only there, and on another site its levels may differ.", "VASP then ran DD-RSH-CAM on three of the defect's structures and on the perfect cell, with the atoms held. Those are the states that were stable in r²SCAN or might become so, and the hybrid hasn't tested any other charge. The valence-band top is the perfect cell's highest level, moved by r²SCAN's step from its k-point to the true top, and the gap of 8.2 eV is DD-RSH-CAM's by our DFT code. DD-RSH-CAM's share of exact exchange falls from 100% at short range to 35% at long range, which is the inverse of the crystal's electronic permittivity, and is half way between at 0.3 Å.", "As the Fermi level rises through the gap, the defect's charge goes from +2 to 0. (+2/0) lies 4.68 eV above the valence-band top and 3.49 eV below the conduction-band bottom. It takes more than one electron at once (negative U), and there the charge +1 lies 0.13 eV higher. No negative state was found to be stable in the gap.", "Counting from the valence-band top, the study from r²SCAN's energies, in HSE06's gap of 5.8 eV, has (+2/+1) at 2.74 eV; (+1/0) at 2.77 eV. That puts (+2/+1) 3.07 eV and (+1/0) 3.04 eV below HSE06's conduction-band bottom.", "At a charge of +2, one Si atom nearby moves 1.6 Å away from the site, and then has 4 O at 1.58 to 1.72 Å. At a charge of 0, its nearest Si (at first 1.60 Å away) moves about 0.1 Å inwards.", "At a charge of 0, DD-RSH-CAM leaves a force of 1.0 eV/Å, net of any in the perfect cell, on an atom, so that state might gain up to some tenths of an eV by relaxing.", "It didn't settle on every site, so a lower one may have been missed. No run was made at a negative charge, since the search stops where PBEsol shows no level of the defect's own for more electrons, so such a state isn't ruled out."]}, "run_times": {"this_property": ["Our DFT code, r²SCAN DFPT permittivity and Born charges with their ground state (24 atoms, 24 k-points, further k-points of its own for the field's response): 17 s on 16 vCPUs (AMD EPYC).", "Our DFT code, RPA@r²SCAN dielectric matrix at one q-point with its ground state (24 atoms, 2 k-points, 1,381 empty bands, 150 eV screening cutoff): 28 s on 16 vCPUs (AMD EPYC).", "Our DFT code, DD-RSH-CAM single point (24 atoms, 16 k-points): 37 s on 16 vCPUs (AMD EPYC).", "Our DFT code, r²SCAN single point (24 atoms, 24 k-points): 7 s on 4 vCPUs (AMD EPYC 9R45).", "Our DFT code, HSE06 single point (24 atoms, 16 k-points): 37 s on 16 vCPUs (Intel Xeon).", "Our DFT code, r²SCAN single point with band energies (24 atoms, 54 k-points, bands at 4 k-points): 20 s on 4 vCPUs (Intel Xeon).", "Our DFT code, r²SCAN DFPT Γ-point phonons, permittivity and Born charges with their ground state (24 atoms, 24 k-points, further k-points of its own for the field's response): 2.5 min on 4 vCPUs (Intel Xeon 6975P-C).", "pydefect, finite-size charge corrections, 10 runs: 1 to 3 s each on 4 vCPUs (AMD EPYC), summing to 21 s.", "Its runs, timed or not, include those on the perfect crystal, and the semilocal search for the defect's structures."]}}